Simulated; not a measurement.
{"formula": "RbCdAuSe2", "space_group": "Cmme", "property": "refractive index and optical absorption", "method": {"name": "r²SCAN+rVV10 by independent particles, moved to HSE06's gap, without excitons, local fields, phonons or spin–orbit coupling", "program": "dft", "known_error": "In our tests on 54 crystals with direct gaps over 1.2 eV, it missed the refractive index measured below the gap by 3% on average, while Abbe numbers were about a quarter too high, and absorption near the edge was often only half the measured."}, "notes": ["If p, d or f levels of Au form a band edge, spin–orbit coupling mixes them, which can brighten a weak or forbidden transition, though not one that parity forbids, and can shrink the spread between polarisations.", "The onsets share the error of HSE06's gap. In our tests on 150 semiconductors to which it gave 1 to 4 eV, HSE06 missed the measured gap by 0.3 eV on average, and was up to about 1 eV too narrow in ionic ones.", "The remaining notes are on the crystal's structure and ground state.", "The gap in r²SCAN+rVV10 is typically 20 to 30% too narrow, by our tests."], "caution": "Some of these results are doubtful; see the notes after them.", "values": {"refractive_index_at_long_wavelengths": 2.38, "electronic_permittivity": 5.67, "refractive_index_at_589_nm": 2.54, "refractive_index_at_589_nm_by_polarisation": {"along a": 2.51, "along b": 2.59, "along c": 2.53}, "birefringence_at_long_wavelengths": 0.071, "birefringence_at_589_nm": 0.085, "abbe_number": 11, "onset_of_direct_absorption_at_1_per_μm_eV": 3.08, "onset_above_band_gap_eV": 0.52, "onset_of_direct_absorption_at_10_per_μm_eV": 3.44, "direct_absorption_at_589_nm_per_μm": 0, "efficiency_of_an_ideal_solar_cell_0.5_μm_thick_by_direct_absorption_percent": 3.5}, "structure": {"cell": {"a": 6.567, "b": 14.188, "c": 6.124}, "sites": [["Rb", "4g", 0, 0.25, 0.2732], ["Cd", "4a", 0.25, 0, 0], ["Au", "4d", 0, 0, 0.5], ["Se", "8m", 0, 0.1196, 0.7842]], "relaxed_in": "r²SCAN+rVV10", "starting_structure": "a calculated one, made by putting other elements into a structure from the Materials Project or the Crystallography Open Database and relaxing it with the learned potential PET-OMat"}, "ground_state": {"method": "r²SCAN+rVV10", "program": "dft", "energy_above_hull_meV_per_atom": 0, "magnetic_order": "none"}, "notes_on_the_results": {"notes": ["Every transition is moved up by 0.55 eV, which makes the least direct gap 2.89 eV, as in HSE06. The band gap in HSE06 is 2.55 eV, and without phonons nothing is absorbed between the two.", "The transition across r²SCAN+rVV10's least direct gap, at Γ, is forbidden or nearly so: its Kane energy 2|p|²/m is under 0.01 eV. The first transition at that point whose mean Kane energy is 1 eV or more lies 0.54 eV higher.", "Some polarisation reaches 1 per μm at 2.98 eV, and at 3.38 eV all of them do, a spread of 0.40 eV. By axis, it is first reached at 3.38 eV along a, 2.98 eV along b and 3.28 eV along c.", "Up to 10 eV, the mean ε₂, smoothed by 0.1 eV, has peaks of 9.2 at 4.7 eV and 8.6 at 6.5 eV.", "Sunlight (AM1.5G) offers 5.6 mA/cm² above the band gap of 2.55 eV, of which a film 500 nm thick on a mirror, with no reflection at its front, absorbs 1.7 by direct transitions. With only the radiative loss of a perfect absorber with that gap, a film's efficiency would be 3.5%. With so indirect a gap a real film also absorbs with a phonon's help, as silicon does, and could be far more efficient.", "Spin–orbit coupling, which is left out, narrows the least direct gap by 0.15 eV, and may move the onsets by as much. The Abbe number would be lower, with the edge so near to blue light."]}, "run_times": {"this_property": ["HSE06 single point with band energies (10 atoms, 36 k-points, bands at 4 k-points): 16 s on 16 vCPUs (Intel Xeon Platinum 8488C).", "r²SCAN+rVV10 single point with independent-particle optics (10 atoms, 64 k-points, 32-point k-mesh for the optics, 131 bands, k·p interpolation between the k-points): 2.0 min on 4 vCPUs (Intel Xeon).", "r²SCAN+rVV10 single point with independent-particle optics (10 atoms, 64 k-points, 1 k-point for the optics, 19 empty bands): 29 s on 4 vCPUs (Intel Xeon).", "Together these used 14 vCPU-minutes."]}}